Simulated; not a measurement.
{"formula": "ScMg2Au8", "space_group": "C2/m", "property": "plasma frequency and Fermi velocity", "method": {"name": "r²SCAN", "program": "Our DFT code and BoltzTraP2 26.3.1", "known_error": "In our tests on 28 metals, its plasma frequencies missed the measured ones by 13% in the median and were mostly too high, most of all in the magnets Fe and FeSn, at 1.7 and 2.6 times the measured."}, "notes": ["BoltzTraP2 interpolated the bands from 2471 irreducible k-points. The sums over the Fermi surface are at 300 K, without spin–orbit coupling. The plasma frequency is Drude's, unscreened. All electrons are taken to have one mean free path λ, which isn't calculated. Correlations that make electrons heavier are left out."], "values": {"plasma_frequency_eV": 4.99, "rms_fermi_velocity_1e5_m_per_s": 7.81, "resistivity_times_mean_free_path_1e-16_ohm_m2": 16.2, "lowest_plasma_frequency_eV": 4.81, "highest_plasma_frequency_eV": 5.12, "resistivity_times_mean_free_path_along_best_axis_1e-16_ohm_m2": 15.5, "resistivity_times_mean_free_path_along_worst_axis_1e-16_ohm_m2": 17.6}, "structure": {"cell": {"a": 14.788, "b": 4.11, "c": 6.642, "beta": 106.96}, "sites": [["Sc", "2a", 0, 0, 0], ["Mg", "4i", 0.2785, 0, 0.3457], ["Au", "4i", 0.1018, 0, 0.4525], ["Au", "4i", 0.1786, 0, 0.9082], ["Au", "4i", 0.3587, 0, 0.8079], ["Au", "4i", 0.4588, 0, 0.2719]], "relaxed_in": "r²SCAN", "starting_structure": "a calculated one from the Alexandria database"}, "ground_state": {"method": "r²SCAN", "program": "our DFT code", "energy_above_hull_meV_per_atom": 25, "magnetic_order": "none"}, "repeats": [{"of": "a sum over the Fermi surface", "report": ["Fermi surface at 300 K, on the structure that our DFT code relaxed, by BoltzTraP2 on VASP's bands in r²SCAN without spin–orbit coupling.", "The plasma frequency is 5.14 eV along b, 5.06 at 23° from the normal to the ab plane and 4.83 at 2° from [10−1], with a root mean square of 5.01. The root-mean-square velocity is 7.87 × 10⁵ m/s. On its own k-mesh and at 300 K, this sum has 0.27 states per eV and atom at the Fermi level.", "With one mean free path for all electrons, the resistivity times that path is 15.5 × 10⁻¹⁶ Ω m² along b, 15.7 at 21° from [101] and 17.5 at 22° from [10−1], with a harmonic mean of 16.2.", "Each run chooses its own uniform k-mesh, which here has 9,600 points, so part of any difference from another run may be the mesh's."], "run_times": {"this_calculation": ["BoltzTraP2, band interpolation and Boltzmann transport, 4 runs (11 atoms, 5 bands): from 8 s (121 irreducible k-points) to 34 s (2,471 irreducible k-points) on 4 vCPUs, summing to 60 s."]}}], "notes_on_the_results": {"notes": ["The plasma frequency is 5.12 eV along b, 5.02 at 23° from the normal to the ab plane and 4.81 at 2° from [10−1], with a root mean square of 4.99. On their own k-mesh, these sums have 0.27 states per eV and atom at the Fermi level.", "The resistivity times λ is 15.5 × 10⁻¹⁶ Ω m² along b, 15.7 at 21° from [101] and 17.6 at 22° from [10−1], with a harmonic mean of 16.2."]}, "run_times": {"this_property": ["Our DFT code, r²SCAN single point with band energies, 9 runs (11 atoms, 240 k-points): from 14 s (bands at 121 k-points) to 63 s (bands at 823 k-points) on 16 vCPUs, summing to 4.0 min.", "BoltzTraP2, band interpolation and Boltzmann transport, 4 runs (11 atoms, 5 bands): from 9 s (121 irreducible k-points) to 31 s (2,471 irreducible k-points) on 4 vCPUs (Intel Xeon), summing to 59 s.", "Together these used 67 vCPU-minutes."]}}